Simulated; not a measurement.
{"formula": "CuMnFeO4", "space_group": "P4_122", "property": "magnetic ground state among collinear orders", "method": {"name": "r²SCAN+U (U = 3 eV on Cu, 1.7 eV on Mn and 2.5 eV on Fe)", "program": "dft", "known_error": "On oxides and halides with a U in our tests, it told rightly whether a magnet has a net moment or is an antiferromagnet in 158 of 184, missed measured ordered moments by 0.3 μB on average, and gave an order to 10 of 11 that really have none. Its competing phases and elements may have used any of our builds. Put on one zero, their energies agreed within 0.13 meV per atom in nine of ten, but about one magnetic run in fifty ended in another state."}, "notes": ["The moments are spins alone, and a site's is that within a sphere whose radius is about 0.4 of its atom's shortest bond.", "A label such as O1 counts that element's sites, in the structure's order.", "In our tests on oxides, the gap in r²SCAN with a U missed measured ones by 0.5 eV on average, and was about as often too wide as too narrow."], "caution": "Some of these results are doubtful; see the notes after them.", "structure": {"cell": {"a": 5.927, "c": 8.349}, "sites": [["Cu", "4c", 0.2535, 0.2535, 0.375], ["Mn", "4a", 0, 0.244, 0], ["Fe", "4b", 0.5, 0.2444, 0], ["O", "8d", 0.0198, 0.238, 0.7692], ["O", "8d", 0.2377, 0.4627, 0.9921]], "relaxed_in": "r²SCAN+U (U = 3 eV on Cu, 1.7 eV on Mn and 2.5 eV on Fe)", "starting_structure": "a calculated one from the Open Quantum Materials Database"}, "values": {"magnetic_order": "ferrimagnetic", "kind_of_order_is_decided_in_this_method": true, "net_moment_μB_per_formula_unit": 2.0, "magnetisation_T": 0.32, "site_moments_μB": {"Cu": 0.18, "Mn": -2.81, "Fe": 3.96, "O1": 0.15, "O2": 0.22}, "list_of_orders": [{"order": "the ground state's order (spins opposed in none of the Mn–Mn pairs at 2.91 Å, all of the Fe–Mn pairs at 2.97 Å and none of the Fe–Fe pairs at 5.09 Å)", "energy_meV_per_magnetic_atom": -35}, {"order": "spins opposed in none of the Mn–Mn pairs at 2.91 Å, 3/4 of the Fe–Mn pairs at 2.97 Å and half of the Fe–Fe pairs at 5.09 Å", "energy_meV_per_magnetic_atom": -27}, {"order": "spins opposed in half of the Mn–Mn pairs at 2.91 Å, 3/4 of the Fe–Mn pairs at 2.97 Å and none of the Fe–Fe pairs at 5.09 Å", "energy_meV_per_magnetic_atom": -20}, {"order": "spins opposed in all of the Mn–Mn pairs at 2.91 Å, half of the Fe–Mn pairs at 2.97 Å and none of the Fe–Fe pairs at 5.09 Å", "energy_meV_per_magnetic_atom": -6.6}, {"order": "parallel spins", "energy_meV_per_magnetic_atom": 0}]}, "ground_state": {"method": "r²SCAN+U", "program": "dft", "energy_above_hull_meV_per_atom": 37}, "notes_on_the_results": {"notes": ["By their coarse meshes of k-points, the list's energies can be several meV off.", "Spins are parallel out to 2.92 Å, and opposed in all of the Fe–Mn pairs at 2.96 Å and in none of the Fe–Fe pairs at 2.99 Å.", "This is the lowest state found from 38 collinear starts. The list's distances and energies, per Mn or Fe atom, are from rougher runs with fewer k-points, on the structure relaxed from parallel spins. With the two compared states relaxed and with the full k-points, this state lies 36 meV per Mn or Fe atom below parallel spins. The list leaves out further states, from −18.6 up."]}}